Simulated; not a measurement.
{"formula": "C17H17NO", "space_group": "P2_1", "property": "electric field gradients and quadrupole couplings", "method": {"name": "r²SCAN+rVV10", "program": "dft", "known_error": "In our tests on 74 crystals, 83 quadrupole couplings of various elements lay typically 10% from the measured ones, and within 25% four times in five, though small ones can be far off."}, "notes": ["The gradients are for atoms at rest. Vzz is the tensor's principal value of largest size. A coupling is the size of eQVzz/h, for the isotope's tabulated quadrupole moment Q (Stone, IAEA, INDC(NDS)-0833, 2021). A site's number counts its element's sites in the structure's order.", "Our tests had no ²H, and no ¹⁴N in a molecule. Where water or a CH₃, NH₃ or NH₄ group turns, a measured coupling is an average, and can be far smaller.", "The remaining notes are on the crystal's structure and ground state.", "In a crystal of molecules, the gap in r²SCAN+rVV10 was typically 35 to 45% narrower than by G₀W₀ in our tests."], "caution": "Some of these results are doubtful; see the notes after them.", "values": {"sites": {"C1": {"Vzz_1e21_V_per_m2": 2.52, "asymmetry": 0.52}, "C2": {"Vzz_1e21_V_per_m2": 2.94, "asymmetry": 0.19}, "C3": {"Vzz_1e21_V_per_m2": 3.39, "asymmetry": 0.53}, "C4": {"Vzz_1e21_V_per_m2": 2.71, "asymmetry": 0.56}, "C5": {"Vzz_1e21_V_per_m2": 2.75, "asymmetry": 0.23}, "C6": {"Vzz_1e21_V_per_m2": 2.08, "asymmetry": 0.7}, "C7": {"Vzz_1e21_V_per_m2": 2.73, "asymmetry": 0.37}, "C8": {"Vzz_1e21_V_per_m2": 2.68, "asymmetry": 0.11}, "C9": {"Vzz_1e21_V_per_m2": 3.82, "asymmetry": 0.29}, "C10": {"Vzz_1e21_V_per_m2": 2.88, "asymmetry": 0.09}, "C11": {"Vzz_1e21_V_per_m2": 3.08, "asymmetry": 0.2}, "C12": {"Vzz_1e21_V_per_m2": 2.41, "asymmetry": 0.52}, "C13": {"Vzz_1e21_V_per_m2": 3.46, "asymmetry": 0.35}, "C14": {"Vzz_1e21_V_per_m2": 2.74, "asymmetry": 0.31}, "C15": {"Vzz_1e21_V_per_m2": 2.86, "asymmetry": 0.25}, "C16": {"Vzz_1e21_V_per_m2": 0.53, "asymmetry": 0.93}, "C17": {"Vzz_1e21_V_per_m2": 2.87, "asymmetry": 0.23}, "H1": {"Vzz_1e21_V_per_m2": 3.05, "asymmetry": 0.21, "isotope": "2H", "quadrupole_coupling_size_MHz": 0.21, "highest_NQR_line_MHz": 0.169}, "H2": {"Vzz_1e21_V_per_m2": 2.67, "asymmetry": 0.03, "isotope": "2H", "quadrupole_coupling_size_MHz": 0.184, "highest_NQR_line_MHz": 0.139}, "H3": {"Vzz_1e21_V_per_m2": 2.9, "asymmetry": 0.07, "isotope": "2H", "quadrupole_coupling_size_MHz": 0.201, "highest_NQR_line_MHz": 0.154}, "H4": {"Vzz_1e21_V_per_m2": 2.79, "asymmetry": 0.09, "isotope": "2H", "quadrupole_coupling_size_MHz": 0.193, "highest_NQR_line_MHz": 0.149}, "H5": {"Vzz_1e21_V_per_m2": 2.88, "asymmetry": 0.06, "isotope": "2H", "quadrupole_coupling_size_MHz": 0.199, "highest_NQR_line_MHz": 0.152}, "H6": {"Vzz_1e21_V_per_m2": 2.68, "asymmetry": 0.05, "isotope": "2H", "quadrupole_coupling_size_MHz": 0.185, "highest_NQR_line_MHz": 0.141}, "H7": {"Vzz_1e21_V_per_m2": 2.89, "asymmetry": 0.07, "isotope": "2H", "quadrupole_coupling_size_MHz": 0.199, "highest_NQR_line_MHz": 0.153}, "H8": {"Vzz_1e21_V_per_m2": 2.76, "asymmetry": 0.08, "isotope": "2H", "quadrupole_coupling_size_MHz": 0.19, "highest_NQR_line_MHz": 0.147}, "H9": {"Vzz_1e21_V_per_m2": 2.81, "asymmetry": 0.03, "isotope": "2H", "quadrupole_coupling_size_MHz": 0.194, "highest_NQR_line_MHz": 0.147}, "H10": {"Vzz_1e21_V_per_m2": 2.82, "asymmetry": 0.07, "isotope": "2H", "quadrupole_coupling_size_MHz": 0.195, "highest_NQR_line_MHz": 0.15}, "H11": {"Vzz_1e21_V_per_m2": 2.91, "asymmetry": 0.07, "isotope": "2H", "quadrupole_coupling_size_MHz": 0.201, "highest_NQR_line_MHz": 0.154}, "H12": {"Vzz_1e21_V_per_m2": 2.64, "asymmetry": 0.03, "isotope": "2H", "quadrupole_coupling_size_MHz": 0.183, "highest_NQR_line_MHz": 0.138}, "H13": {"Vzz_1e21_V_per_m2": 2.81, "asymmetry": 0.05, "isotope": "2H", "quadrupole_coupling_size_MHz": 0.194, "highest_NQR_line_MHz": 0.148}, "H14": {"Vzz_1e21_V_per_m2": 2.8, "asymmetry": 0.04, "isotope": "2H", "quadrupole_coupling_size_MHz": 0.194, "highest_NQR_line_MHz": 0.147}, "H15": {"Vzz_1e21_V_per_m2": 2.79, "asymmetry": 0.04, "isotope": "2H", "quadrupole_coupling_size_MHz": 0.193, "highest_NQR_line_MHz": 0.147}, "H16": {"Vzz_1e21_V_per_m2": 2.83, "asymmetry": 0.07, "isotope": "2H", "quadrupole_coupling_size_MHz": 0.196, "highest_NQR_line_MHz": 0.15}, "H17": {"Vzz_1e21_V_per_m2": 2.92, "asymmetry": 0.07, "isotope": "2H", "quadrupole_coupling_size_MHz": 0.202, "highest_NQR_line_MHz": 0.155}, "O": {"Vzz_1e21_V_per_m2": -13.5, "asymmetry": 0.58, "isotope": "17O", "quadrupole_coupling_size_MHz": 8.33, "highest_NQR_line_MHz": 2.36}, "N": {"Vzz_1e21_V_per_m2": -7.12, "asymmetry": 0.42, "Vzz_axis": "at 87° to the line to its nearest atom, an H", "isotope": "14N", "quadrupole_coupling_size_MHz": 3.52, "highest_NQR_line_MHz": 3.01}}}, "structure": {"cell": {"a": 7.26, "b": 4.755, "c": 18.765, "beta": 90.58}, "sites": [["C", "2a", -0.0091, 0, 0.1811], ["C", "2a", 0.0203, 0.1675, 0.9173], ["C", "2a", 0.0484, 0.2328, 0.3589], ["C", "2a", 0.103, 0.6377, 0.7567], ["C", "2a", 0.1019, 0.3005, 0.8585], ["C", "2a", 0.1195, 0.1026, 0.4245], ["C", "2a", 0.1552, 0.7367, 0.0632], ["C", "2a", 0.173, 0.0775, 0.1615], ["C", "2a", 0.2183, 0.2506, 0.4727], ["C", "2a", 0.2547, 0.9451, 0.1011], ["C", "2a", 0.2745, 0.2865, 0.1984], ["C", "2a", 0.2901, 0.1362, 0.538], ["C", "2a", 0.3972, 0.2831, 0.5835], ["C", "2a", 0.4332, 0.0272, 0.0801], ["C", "2a", 0.4471, 0.3626, 0.1762], ["C", "2a", 0.4736, 0.173, 0.6516], ["C", "2a", 0.4727, 0.7329, 0.8833], ["H", "2a", -0.0186, 0.8415, 0.3226], ["H", "2a", 0.0908, 0.8665, 0.7593], ["H", "2a", 0.0955, 0.0094, 0.9472], ["H", "2a", 0.0906, 0.8809, 0.4324], ["H", "2a", 0.2199, 0.6307, 0.0187], ["H", "2a", 0.2499, 0.586, 0.7593], ["H", "2a", 0.2422, 0.2475, 0.8444], ["H", "2a", 0.2143, 0.3931, 0.2437], ["H", "2a", 0.2468, 0.4709, 0.4616], ["H", "2a", 0.2534, 0.92, 0.5508], ["H", "2a", 0.3356, 0.7939, 0.8997], ["H", "2a", 0.3755, 0.6632, 0.3494], ["H", "2a", 0.4333, 0.4982, 0.5695], ["H", "2a", 0.421, -0.0372, 0.6634], ["H", "2a", 0.4396, 0.3137, 0.6958], ["H", "2a", 0.4944, 0.9236, 0.0344], ["H", "2a", 0.479, 1.0269, 0.7956], ["O", "2a", 0.0578, 0.4902, 0.3474], ["N", "2a", -0.0277, 0.0513, 0.3117]], "relaxed_in": "r²SCAN+rVV10", "starting_structure": "a measured one from the Crystallography Open Database"}, "ground_state": {"method": "r²SCAN+rVV10", "program": "dft", "energy_above_hull_meV_per_atom": 154, "magnetic_order": "none"}, "notes_on_the_results": {"notes": ["By Löwdin's projections, N's p orbital along the axis of Vzz holds 1.60 electrons, and the two across it 1.24 each on average. These counts move charge from anions to cations, so they compare only between sites with like neighbours, and to about 0.03 electron. In our tests such counts followed large changes of a gradient, but not always those of about 10%.", "Where the asymmetry is near 1, Vzz's sign and axis say little.", "The remaining notes are on the crystal's structure and ground state.", "Its volume ends 7% smaller than in the measured structure from which it began. The calculation leaves out thermal and zero-point expansion."]}, "run_times": {"this_property": ["r²SCAN+rVV10 single point with electric field gradients (72 atoms, 70 k-points): 52 s on 16 vCPUs (Intel Xeon).", "r²SCAN+rVV10 single point (72 atoms, 70 k-points): 32 s on 16 vCPUs (AMD EPYC).", "Together these used 22 vCPU-minutes."]}}